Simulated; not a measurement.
{"formula": "RuGe", "space_group": "P2_13", "property": "point defect", "of": {"defect": "P on Ge's site"}, "method": {"name": "HSE06 supercell at one k-point, with the atoms held where r²SCAN left them after a search in PBEsol, and corrected for its size", "program": "VASP 6.6.1, with our DFT code for the band gap and the permittivities, our DFT code for the step to the valence-band top, and pydefect 0.10.1 for the correction", "known_error": "Twenty donors' levels were 0.13 eV from measured ones on average, but the eight deeper than 0.1 eV were 0.3 off and the worst 1.2. Any check of this hybrid's levels against measurement, here or in the notes, used r²SCAN's step from the supercell's highest filled level to the valence-band top. None was repeated with the hybrid's own step, which is used here. That step is calculated in our DFT code, and is taken to be the same in VASP."}, "notes": ["Charges from +1 to −1 were calculated, in a supercell of 64 atoms whose images lie 9.7 Å apart. There, at one mean-value k-point, away from Γ, VASP relaxed eight defect structures with PBEsol, and then, with r²SCAN, the best at each charge that the defect held. A relaxation stops, often at its first step in the second functional, once it is predicted to gain under 4 meV more in the first or 8 meV in the second, and that gain is counted. One that runs out of steps may have up to 50 meV left. The size correction (after Kumagai and Oba) uses a static permittivity of 54, from our DFT code's perturbation theory with r²SCAN. That functional gives this crystal a direct gap of only 0.29 eV, so the permittivity is a rough one, from a coarse k-mesh that avoids the points of high symmetry.", "Only the nearest neighbours are listed, so longer bonds may be left out.", "The remaining notes are on the crystal's structure and ground state.", "In an intermetallic compound, boride, carbide or silicide of a transition metal, the gap in r²SCAN can be too wide as well as too narrow."], "caution": "Some of these results are doubtful; see the notes after them.", "structure": {"cell": {"a": 4.854}, "sites": [["Ru", "4a", 0.3727, 0.3727, 0.3727], ["Ge", "4a", 0.6639, 0.6639, 0.6639]], "relaxed_in": "r²SCAN", "starting_structure": "a calculated one from the Materials Project"}, "values": {"host_band_gap_eV": 0.61, "stable_charges": [1, 0], "transition_levels": [{"charges": "+1/0", "above_valence_band_eV": null, "below_conduction_band_eV": null}]}, "ground_state": {"method": "r²SCAN", "program": "our DFT code", "energy_above_hull_meV_per_atom": 7, "magnetic_order": "none"}, "notes_on_the_results": {"notes": ["VASP then ran HSE06 on two of the defect's structures and on the perfect cell, with the atoms held. Those are the states that were stable in r²SCAN or might become so, and the hybrid hasn't tested any other charge. The valence-band top is the perfect cell's highest level, moved by HSE06's own step from its k-point to the true top, and the gap of 0.6 eV is HSE06's by our DFT code. The step from the perfect cell's highest filled level to the valence-band top is 0.13 eV, by two HSE06 runs in our DFT code on r²SCAN's structures: the perfect supercell at its one k-point, and the crystal's own cell on a k-mesh. Having only one k-point shifts that level, usually downwards through the exact exchange, and counting the step from it cancels that error.", "A carrier that is widely spread in r²SCAN isn't shown to be localised in the hybrid. In so small a cell its exchange with itself and the size correction then make its level too deep, so that isn't settled.", "As the Fermi level rises through the gap, the defect's charge goes from +1 to 0. (+1/0) isn't settled, and came out 0.34 eV above the valence-band top and 0.27 eV below the conduction-band bottom. No negative state was found to be stable in the gap.", "Counting from the valence-band top, the study from r²SCAN's energies, in the same gap, has (+1/0) not settled.", "At a charge of +1, it has 7 Ru at 2.33 to 2.84 Å, where Ge had 7 Ru at 2.45 to 2.80 Å. At a charge of 0, with one unpaired electron and 64% of the atoms' spin on six Ru, it has 7 Ru at 2.32 to 2.85 Å, where Ge had 7 Ru at 2.45 to 2.80 Å.", "The remaining notes are on the crystal's structure and ground state.", "Learned potentials relaxed some other structures of this formula and put them higher, and DFT didn't calculate them, so one may still be lower."]}, "run_times": {"this_property": ["Our DFT code, r²SCAN single point (8 atoms, 5×5×5 k-mesh): 4 s on 4 vCPUs (AMD EPYC 9R45).", "Our DFT code, HSE06 single point with band energies, 4 runs (8 atoms, 128 k-points): from 33 s (bands at 2 k-points) to 2.5 min (bands at 15 k-points) on 16 vCPUs (AMD EPYC), summing to 7.3 min.", "Our DFT code, r²SCAN single point with band energies (8 atoms, 250 k-points, bands at 4 k-points): 8 s on 4 vCPUs (AMD EPYC).", "Our DFT code, r²SCAN DFPT permittivity and Born charges with their ground state (8 atoms, 5×5×5 k-mesh): 4.9 min on 4 vCPUs (AMD EPYC).", "Our DFT code, r²SCAN DFPT Γ-point phonons with their ground state (8 atoms, 5×5×5 k-mesh): 17 min on 4 vCPUs (AMD EPYC).", "pydefect, finite-size charge corrections, 8 runs: 2 to 3 s each on 4 vCPUs, summing to 21 s.", "Our DFT code, HSE06 single point of the perfect supercell for the step to the valence-band top (64 atoms, 1 k-point): 60 s on 16 vCPUs (Intel Xeon).", "Our DFT code, HSE06 single point with band edges for the step to the valence-band top (8 atoms, 125 k-points): 70 s on 16 vCPUs (Intel Xeon).", "Its runs, timed or not, include those on the perfect crystal, and the semilocal search for the defect's structures."]}}